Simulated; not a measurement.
{"formula": "DyPt3B", "space_group": "P4mm", "property": "optical response and colour of a metal", "method": {"name": "r²SCAN", "program": "our DFT code", "known_error": "In our tests on 21 metals, its reflectance near 633 nm missed the measured one by 4 percentage points in the median, but by 19 to 28 in copper, TiN and AuAl₂, and in an earlier test by 38 in VN."}, "notes": ["The spectrum is that of independent particles, without local fields or spin–orbit coupling. The free electrons' damping isn't calculated, but taken as 0.1 eV. The transitions between bands are smeared by 0.1 eV, and their lifetimes, which would smooth peaks and dips, are left out.", "A reflectance is a flat surface's at normal incidence, and the colour is that of its mirror reflection in daylight. They and ε are means over polarisations. The film is free-standing and has that mean ε, and the sunlight is AM1.5G. The sphere is far smaller than the wavelength, and a value for a range is a mean over photon energy.", "The 4f electrons of Dy are held in the core, so every transition from or to them is missing.", "The lowest plasmon is taken as the first energy at which ε₁ rises through zero with an ε₂ under 2, or under 5 if that zero is sharp. The strongest peak of energy loss can lie far higher. Over 8 eV ε₁ often grazes zero, so the plasmon can be many eV wide, and another zero could have counted. Its energy hasn't been tested against measurement.", "The remaining notes are on the crystal's structure and ground state.", "Dy is calculated as trivalent, with its 4f electrons held in the core, so their moment and levels are left out. Its PAW file is pslibrary's, regenerated with an added f projector that was set by agreement with VASP.", "The ground state's values with spin–orbit coupling are our DFT code's without it, plus the changes that VASP finds in r²SCAN, since our DFT code can't add it with our PAW files that hold 4f electrons in the core."], "values": {"unscreened_plasma_energy_of_free_electrons_eV": 4.24, "least_unscreened_plasma_energy_over_polarisations_eV": 4.08, "polarisation_of_plasmon_and_onset": "along c", "lowest_plasmon_eV": 8.54, "interband_onset_eV": null, "reflectance_percent": {"450 nm": 60, "550 nm": 62, "633 nm": 64, "650 nm": 63}, "permittivity_at_633_nm": {"ε1": 1.3, "ε2": 37}, "interband_ε2": {"0.5 eV": 12, "0.75 eV": 27, "1 eV": 30, "1.25 eV": 30, "1.5 eV": 33, "2 eV": 35, "3 eV": 16, "5 eV": 7.2}, "colour_CIELAB": {"L*": 83, "a*": 2, "b*": 2, "C*": 3}, "sunlight_absorbed_by_an_opaque_piece_percent": 41, "daylight_through_a_10_nm_film_percent": 15, "width_of_hyperbolic_range_eV": 0.0, "absorption_of_a_small_sphere_in_water_um2_per_um3": {"400 to 700 nm": 12, "700 to 1350 nm": 3.0}, "mean_interband_ε2_from_800_to_2500_nm": 28}, "structure": {"cell": {"a": 3.952, "c": 5.041}, "sites": [["Dy", "1a", 0, 0, 0], ["Pt", "1b", 0.5, 0.5, 0.1229], ["Pt", "2c", 0.5, 0, 0.5233], ["B", "1b", 0.5, 0.5, 0.716]], "relaxed_in": "r²SCAN", "starting_structure": "a calculated one from the Open Quantum Materials Database"}, "ground_state": {"method": "r²SCAN", "program": "our DFT code", "energy_above_hull_meV_per_atom": 0, "magnetic_order_without_4f_moments": "none"}, "notes_on_the_results": {"notes": ["The free electrons' plasma energy is 4.24 eV (4.1 across c and 4.6 along c). The plasmon is given for light polarised along c, where the crystal conducts best. That polarisation's ε₁ first rises through zero at 0.55 eV, but with an ε₂ of 29 that is too damped to count as a plasmon. The lowest zero that is sharp, or has little loss, is the plasmon at 8.54 eV.", "Up to 8 eV, the mean ε₂ of the transitions between bands has a local peak of 37 at 1.8 eV. For light polarised along c, the ε₂ of the transitions between bands is already over 1 at 0.3 eV, the lowest energy that is looked at, so no onset is given. A clear window, in which it stays under 1 just above the plasmon, is looked for only where the plasmon lies under 5 eV.", "At 633 nm, by axis, ε is 7.6 + 41i across c and −11 + 27i along c. Depending on the polarisation, it reflects 62% across c and 67% along c, a contrast of 5 points.", "The absorption of a small sphere of it in water has no strong, clear peak between 0.5 and 5 eV, but rises to 70 μm² per μm³ by 5 eV. The sphere's plasmon needs ε₁ near −3.5 and a small ε₂.", "From 1.08 eV to 2.09 eV, ε₁ is negative for one polarisation and positive for another, and that is the widest of several such stretches. But to count as hyperbolic it has to be larger in size than ε₂ in both, and no such range is 0.05 eV wide. Within that stretch it comes nearest at 1.87 eV, where ε is 13 + 40i across c and −9.5 + 31i along c."]}, "run_times": {"this_property": ["Our DFT code, r²SCAN single point with independent-particle optics (5 atoms, 768 k-points, 45 empty bands): 8.3 min on 4 vCPUs (AMD EPYC)."]}}